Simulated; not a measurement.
{"material": "amorphous Al₀.₆P₀.₄O₁.₁₆N₀.₅ on 4H-SiC", "family": "amorphous insulators on GaN and silicon carbide", "design": {"channel": "4H-SiC", "host": "Al", "guest": "P", "share": 0.4, "nitrogen": 0.3}, "what": "one periodic stack of amorphous Al₀.₆P₀.₄O₁.₁₆N₀.₅ and 4H-SiC(0001), with two interfaces", "formula": "Al27C120H24N25O60P18Si120", "method": "Quenched from the melt with the learned potential PET-MAD, and partly relaxed in r²SCAN with the channel's inner planes held. The barriers use this stack's line-up, HSE06 edges for the channel, and dielectric-dependent PBE0 edges for the vibrating glass. The channel is two mirrored halves, whose backs are capped with hydrogen and face each other across a gap.", "check_against_measurements": {"summary": "Barriers for holes were compared with 18 photoemission values from three groups, mostly of simple oxides on GaN. A change of insulator within one group's values was 0.63 eV off, against 1.03 eV for predicting no change, but among the metal oxides alone it was hardly better than predicting no change. Barriers for electrons failed the same check (1.6 eV off, no better than no change), and oxynitrides, the interface's own dipole and the other properties are unchecked.", "properties": {"barrier for holes": {"bar": "missed, with an error in a change of 0.63 eV, where 0.5 was allowed and predicting no change gives 1.03", "least_change_taken_as_resolved": "0.65 eV"}}, "failed": {"barrier for electrons": "an error in a change of 1.63 eV, against a bar of 0.50 and 1.60 for predicting no change"}}, "known_limit": "Against 12 measured cases on GaN and SiC, ten of this method's conduction edges were within about 0.8 eV, as often high as low. MgO's was about 3 eV too low, and that of an oxide of Al and Ti 1.5 eV too high. So a change in the barrier for electrons between insulators was no better than predicting none.", "caveats": ["By our own rule, a cell is partly crystallised if its cations' strongest Bragg peak is over half a perfect crystal's. Glassy ones have 0.15 to 0.4 of it, and some lie between.", "The hybrid's gaps of these glasses can miss those of real films by about 2 eV either way. Silica's is 9.9 eV against a measured 8.9 (Afanas'ev and Stesmans, 2000), and MgO's barriers on GaN are 2.3 eV for holes and 0.1 for electrons, against a measured 1.2 and 2.8 (Supardan and colleagues, 2019)."], "against_photoemission": "This very pair wasn't compared. In the check's Al₂O₃ on 4H-SiC, the insulator's conduction edge over the channel's valence edge is 0.82 eV below one group's measured value, and the barrier for holes is 0.71 eV above one group's measured value. Nitrogen moves the valence edge, and this design may miss by another amount.", "quench_ps": 14.1, "partly_crystallised": false, "strongest_bragg_peak_of_the_cations": 0.253, "barriers_ev": {"electrons": 1.229, "holes": 2.379}, "r2scan_gap_at_one_k_point_ev": 2.705, "largest_force_left_ev_angstrom": 0.118, "structure_from_learned_potential": {"lattice_angstrom": [[9.228, 5.328, 0.0], [-9.228, 5.328, 0.0], [0.0, 0.0, 46.391]], "sites_fractional": [["Si", 0.9957, 0.506, 0.5904], ["Si", 0.1667, 0.8456, 0.5929], ["Si", 0.9982, 0.0084, 0.592], ["Si", 0.1614, 0.3323, 0.5885], ["Si", 0.3255, 0.6609, 0.5931], ["Si", 0.336, 0.1684, 0.5906], ["Si", 0.49, 0.4973, 0.5904], ["Si", 0.6621, 0.8328, 0.5922], ["Si", 0.5034, 0.0053, 0.5926], ["Si", 0.6699, 0.3437, 0.5893], ["Si", 0.8331, 0.672, 0.587], ["Si", 0.8331, 0.1723, 0.5906], ["C", 0.1647, 0.6733, 0.5793], ["C", 0.336, 0.0028, 0.5776], ["C", 0.1669, 0.1676, 0.5768], ["C", 0.3281, 0.4998, 0.5759], ["C", 0.4956, 0.8324, 0.5792], ["C", 0.4997, 0.3362, 0.5766], ["C", 0.6611, 0.6669, 0.5777], ["C", 0.8292, 0.0014, 0.578], ["C", 0.6676, 0.1728, 0.5775], ["C", 0.834, 0.5053, 0.5747], ["C", 0.9997, 0.842, 0.5773], ["C", 0.9977, 0.3385, 0.5767], ["Si", 0.1667, 0.6683, 0.5375], ["Si", 0.3339, 0.0001, 0.537], ["Si", 0.1669, 0.1664, 0.5364], ["Si", 0.3325, 0.5, 0.536], ["Si", 0.4989, 0.8329, 0.5376], ["Si", 0.4996, 0.3336, 0.5362], ["Si", 0.665, 0.6668, 0.5365], ["Si", 0.8323, 0.9997, 0.5369], ["Si", 0.6667, 0.1675, 0.5367], ["Si", 0.8336, 0.5003, 0.5352], ["Si", 0.0008, 0.8359, 0.5366], ["Si", 0.9995, 0.3346, 0.5362], ["C", 0.1667, 0.5, 0.523], ["C", 0.3333, 0.8333, 0.523], ["C", 0.1667, 1.0, 0.523], ["C", 0.3333, 0.3333, 0.523], ["C", 0.5, 0.6667, 0.523], ["C", 0.5, 0.1667, 0.523], ["C", 0.6667, 0.5, 0.523], ["C", 0.8333, 0.8333, 0.523], ["C", 0.6667, 1.0, 0.523], ["C", 0.8333, 0.3333, 0.523], ["C", 0.0, 0.6667, 0.523], ["C", 0.0, 0.1667, 0.523], ["Si", 0.1667, 0.5, 0.4822], ["Si", 0.3333, 0.8333, 0.4822], ["Si", 0.1667, 1.0, 0.4822], ["Si", 0.3333, 0.3333, 0.4822], ["Si", 0.5, 0.6667, 0.4822], ["Si", 0.5, 0.1667, 0.4822], ["Si", 0.6667, 0.5, 0.4822], ["Si", 0.8333, 0.8333, 0.4822], ["Si", 0.6667, 1.0, 0.4822], ["Si", 0.8333, 0.3333, 0.4822], ["Si", 0.0, 0.6667, 0.4822], ["Si", 0.0, 0.1667, 0.4822], ["C", 0.1667, 0.6667, 0.4686], ["C", 0.3333, 0.0, 0.4686], ["C", 0.1667, 0.1667, 0.4686], ["C", 0.3333, 0.5, 0.4686], ["C", 0.5, 0.8333, 0.4686], ["C", 0.5, 0.3333, 0.4686], ["C", 0.6667, 0.6667, 0.4686], ["C", 0.8333, 0.0, 0.4686], ["C", 0.6667, 0.1667, 0.4686], ["C", 0.8333, 0.5, 0.4686], ["C", 0.0, 0.8333, 0.4686], ["C", 0.0, 0.3333, 0.4686], ["Si", 0.1667, 0.6667, 0.4279], ["Si", 0.3333, 0.0, 0.4279], ["Si", 0.1667, 0.1667, 0.4279], ["Si", 0.3333, 0.5, 0.4279], ["Si", 0.5, 0.8333, 0.4279], ["Si", 0.5, 0.3333, 0.4279], ["Si", 0.6667, 0.6667, 0.4279], ["Si", 0.8333, 0.0, 0.4279], ["Si", 0.6667, 0.1667, 0.4279], ["Si", 0.8333, 0.5, 0.4279], ["Si", 0.0, 0.8333, 0.4279], ["Si", 0.0, 0.3333, 0.4279], ["C", 1.0, 0.5, 0.4144], ["C", 0.1667, 0.8333, 0.4144], ["C", 0.0, 0.0, 0.4144], ["C", 0.1667, 0.3333, 0.4144], ["C", 0.3333, 0.6667, 0.4144], ["C", 0.3333, 0.1667, 0.4144], ["C", 0.5, 0.5, 0.4144], ["C", 0.6667, 0.8333, 0.4144], ["C", 0.5, 1.0, 0.4144], ["C", 0.6667, 0.3333, 0.4144], ["C", 0.8333, 0.6667, 0.4144], ["C", 0.8333, 0.1667, 0.4144], ["Si", 1.0, 0.5, 0.3736], ["Si", 0.1667, 0.8333, 0.3736], ["Si", 0.0, 0.0, 0.3736], ["Si", 0.1667, 0.3333, 0.3736], ["Si", 0.3333, 0.6667, 0.3736], ["Si", 0.3333, 0.1667, 0.3736], ["Si", 0.5, 0.5, 0.3736], ["Si", 0.6667, 0.8333, 0.3736], ["Si", 0.5, 1.0, 0.3736], ["Si", 0.6667, 0.3333, 0.3736], ["Si", 0.8333, 0.6667, 0.3736], ["Si", 0.8333, 0.1667, 0.3736], ["C", 0.1667, 0.6667, 0.36], ["C", 0.3333, 0.0, 0.36], ["C", 0.1667, 0.1667, 0.36], ["C", 0.3333, 0.5, 0.36], ["C", 0.5, 0.8333, 0.36], ["C", 0.5, 0.3333, 0.36], ["C", 0.6667, 0.6667, 0.36], ["C", 0.8333, 0.0, 0.36], ["C", 0.6667, 0.1667, 0.36], ["C", 0.8333, 0.5, 0.36], ["C", 0.0, 0.8333, 0.36], ["C", 0.0, 0.3333, 0.36], ["H", 0.1667, 0.6667, 0.337], ["H", 0.3333, 0.0, 0.337], ["H", 0.1667, 0.1667, 0.337], ["H", 0.3333, 0.5, 0.337], ["H", 0.5, 0.8333, 0.337], ["H", 0.5, 0.3333, 0.337], ["H", 0.6667, 0.6667, 0.337], ["H", 0.8333, 0.0, 0.337], ["H", 0.6667, 0.1667, 0.337], ["H", 0.8333, 0.5, 0.337], ["H", 0.0, 0.8333, 0.337], ["H", 0.0, 0.3333, 0.337], ["Si", 0.0021, 0.4981, 0.0026], ["Si", 0.1738, 0.8325, 0.9968], ["Si", 0.0014, 0.0044, 0.9983], ["Si", 0.1672, 0.3355, 0.0011], ["Si", 0.331, 0.6634, 0.0037], ["Si", 0.33, 0.1682, 0.9996], ["Si", 0.5036, 0.4998, 0.0001], ["Si", 0.6645, 0.8398, 0.9986], ["Si", 0.502, 0.0012, 0.0014], ["Si", 0.6617, 0.3266, 0.9999], ["Si", 0.8397, 0.6672, 0.9966], ["Si", 0.836, 0.1704, 0.0018], ["C", 0.1665, 0.6675, 0.0148], ["C", 0.3338, 0.0011, 0.013], ["C", 0.1656, 0.1688, 0.0138], ["C", 0.3373, 0.4992, 0.0143], ["C", 0.4985, 0.832, 0.0139], ["C", 0.4995, 0.3345, 0.0139], ["C", 0.6704, 0.671, 0.0105], ["C", 0.8325, 0.9991, 0.013], ["C", 0.6679, 0.1663, 0.0151], ["C", 0.8324, 0.4982, 0.0121], ["C", 0.0046, 0.835, 0.0107], ["C", 0.0029, 0.3344, 0.0156], ["Si", 0.1664, 0.6677, 0.0549], ["Si", 0.3328, 0.0, 0.0537], ["Si", 0.1664, 0.1669, 0.0542], ["Si", 0.3342, 0.4991, 0.0549], ["Si", 0.5002, 0.8335, 0.0547], ["Si", 0.4997, 0.3335, 0.0543], ["Si", 0.668, 0.668, 0.0532], ["Si", 0.833, 0.9992, 0.0539], ["Si", 0.6667, 0.1669, 0.0548], ["Si", 0.8329, 0.4998, 0.0537], ["Si", 0.0013, 0.8337, 0.0528], ["Si", 0.0005, 0.3332, 0.0553], ["C", 0.1667, 0.5, 0.0677], ["C", 0.3333, 0.8333, 0.0677], ["C", 0.1667, 1.0, 0.0677], ["C", 0.3333, 0.3333, 0.0677], ["C", 0.5, 0.6667, 0.0677], ["C", 0.5, 0.1667, 0.0677], ["C", 0.6667, 0.5, 0.0677], ["C", 0.8333, 0.8333, 0.0677], ["C", 0.6667, 1.0, 0.0677], ["C", 0.8333, 0.3333, 0.0677], ["C", 0.0, 0.6667, 0.0677], ["C", 0.0, 0.1667, 0.0677], ["Si", 0.1667, 0.5, 0.1085], ["Si", 0.3333, 0.8333, 0.1085], ["Si", 0.1667, 1.0, 0.1085], ["Si", 0.3333, 0.3333, 0.1085], ["Si", 0.5, 0.6667, 0.1085], ["Si", 0.5, 0.1667, 0.1085], ["Si", 0.6667, 0.5, 0.1085], ["Si", 0.8333, 0.8333, 0.1085], ["Si", 0.6667, 1.0, 0.1085], ["Si", 0.8333, 0.3333, 0.1085], ["Si", 0.0, 0.6667, 0.1085], ["Si", 0.0, 0.1667, 0.1085], ["C", 0.1667, 0.6667, 0.1221], ["C", 0.3333, 0.0, 0.1221], ["C", 0.1667, 0.1667, 0.1221], ["C", 0.3333, 0.5, 0.1221], ["C", 0.5, 0.8333, 0.1221], ["C", 0.5, 0.3333, 0.1221], ["C", 0.6667, 0.6667, 0.1221], ["C", 0.8333, 0.0, 0.1221], ["C", 0.6667, 0.1667, 0.1221], ["C", 0.8333, 0.5, 0.1221], ["C", 0.0, 0.8333, 0.1221], ["C", 0.0, 0.3333, 0.1221], ["Si", 0.1667, 0.6667, 0.1628], ["Si", 0.3333, 0.0, 0.1628], ["Si", 0.1667, 0.1667, 0.1628], ["Si", 0.3333, 0.5, 0.1628], ["Si", 0.5, 0.8333, 0.1628], ["Si", 0.5, 0.3333, 0.1628], ["Si", 0.6667, 0.6667, 0.1628], ["Si", 0.8333, 0.0, 0.1628], ["Si", 0.6667, 0.1667, 0.1628], ["Si", 0.8333, 0.5, 0.1628], ["Si", 0.0, 0.8333, 0.1628], ["Si", 0.0, 0.3333, 0.1628], ["C", 1.0, 0.5, 0.1763], ["C", 0.1667, 0.8333, 0.1763], ["C", 0.0, 0.0, 0.1763], ["C", 0.1667, 0.3333, 0.1763], ["C", 0.3333, 0.6667, 0.1763], ["C", 0.3333, 0.1667, 0.1763], ["C", 0.5, 0.5, 0.1763], ["C", 0.6667, 0.8333, 0.1763], ["C", 0.5, 1.0, 0.1763], ["C", 0.6667, 0.3333, 0.1763], ["C", 0.8333, 0.6667, 0.1763], ["C", 0.8333, 0.1667, 0.1763], ["Si", 1.0, 0.5, 0.2171], ["Si", 0.1667, 0.8333, 0.2171], ["Si", 0.0, 0.0, 0.2171], ["Si", 0.1667, 0.3333, 0.2171], ["Si", 0.3333, 0.6667, 0.2171], ["Si", 0.3333, 0.1667, 0.2171], ["Si", 0.5, 0.5, 0.2171], ["Si", 0.6667, 0.8333, 0.2171], ["Si", 0.5, 1.0, 0.2171], ["Si", 0.6667, 0.3333, 0.2171], ["Si", 0.8333, 0.6667, 0.2171], ["Si", 0.8333, 0.1667, 0.2171], ["C", 0.1667, 0.6667, 0.2307], ["C", 0.3333, 0.0, 0.2307], ["C", 0.1667, 0.1667, 0.2307], ["C", 0.3333, 0.5, 0.2307], ["C", 0.5, 0.8333, 0.2307], ["C", 0.5, 0.3333, 0.2307], ["C", 0.6667, 0.6667, 0.2307], ["C", 0.8333, 0.0, 0.2307], ["C", 0.6667, 0.1667, 0.2307], ["C", 0.8333, 0.5, 0.2307], ["C", 0.0, 0.8333, 0.2307], ["C", 0.0, 0.3333, 0.2307], ["H", 0.1667, 0.6667, 0.2538], ["H", 0.3333, 0.0, 0.2538], ["H", 0.1667, 0.1667, 0.2538], ["H", 0.3333, 0.5, 0.2538], ["H", 0.5, 0.8333, 0.2538], ["H", 0.5, 0.3333, 0.2538], ["H", 0.6667, 0.6667, 0.2538], ["H", 0.8333, 0.0, 0.2538], ["H", 0.6667, 0.1667, 0.2538], ["H", 0.8333, 0.5, 0.2538], ["H", 0.0, 0.8333, 0.2538], ["H", 0.0, 0.3333, 0.2538], ["Al", 0.2551, 0.7622, 0.9315], ["O", 0.354, 0.1735, 0.6258], ["Al", 0.8393, 0.2132, 0.9326], ["O", 0.6435, 0.8598, 0.9625], ["Al", 0.392, 0.5004, 0.8753], ["O", 0.0247, 0.1563, 0.865], ["O", 0.9428, 0.1366, 0.8067], ["N", 0.7356, 0.7518, 0.6761], ["O", 0.4671, 0.9785, 0.8708], ["O", 0.0142, 0.8544, 0.6749], ["O", 0.0481, 0.3875, 0.7109], ["Al", 0.0176, 0.7743, 0.8876], ["O", 0.4942, 0.7465, 0.6723], ["Al", 0.2296, 0.4806, 0.7919], ["N", 0.4595, 0.2241, 0.8149], ["O", 0.9608, 0.5105, 0.6259], ["N", 0.5707, 0.1459, 0.7475], ["P", 0.0406, 0.8861, 0.823], ["P", 0.0967, 0.2541, 0.8913], ["O", 0.1776, 0.5651, 0.9244], ["N", 0.3231, 0.1702, 0.9629], ["P", 0.4928, 0.6948, 0.8229], ["N", 0.5374, 0.5817, 0.8089], ["O", 0.4721, 0.6634, 0.8561], ["P", 0.8421, 0.6942, 0.9292], ["O", 0.5483, 0.8667, 0.7303], ["Al", 0.6089, 0.1089, 0.8927], ["O", 0.4431, 0.085, 0.9137], ["N", 0.0738, 0.5314, 0.791], ["O", 0.2194, 0.1451, 0.6756], ["O", 0.8394, 0.663, 0.6223], ["N", 0.4502, 0.4672, 0.6272], ["O", 0.7634, 0.3995, 0.7894], ["N", 0.2778, 0.0868, 0.7615], ["O", 0.1395, 0.062, 0.8232], ["N", 0.3433, 0.6715, 0.8092], ["N", 0.9871, 0.1892, 0.6748], ["O", 0.4537, 0.3908, 0.8584], ["O", 0.3905, 0.5745, 0.76], ["Al", 0.2373, 0.4727, 0.7082], ["O", 0.9832, 0.2651, 0.909], ["N", 0.1628, 0.8595, 0.8098], ["O", 0.5323, 0.0226, 0.6269], ["O", 0.3176, 0.0924, 0.8693], ["P", 0.5726, 0.9325, 0.9431], ["O", 0.4733, 0.3705, 0.7681], ["N", 0.8402, 0.5671, 0.6704], ["N", 0.8485, 0.5903, 0.9012], ["O", 0.9266, 0.5705, 0.7529], ["P", 0.5495, 0.5242, 0.931], ["O", 0.4743, 0.3433, 0.6786], ["O", 0.627, 0.8519, 0.8181], ["Al", 0.4878, 0.244, 0.8555], ["O", 0.2921, 0.4324, 0.6717], ["N", 0.1502, 0.3255, 0.6265], ["O", 0.6373, 0.2111, 0.6754], ["O", 0.6295, 0.2976, 0.966], ["Al", 0.3644, 0.9986, 0.7418], ["O", 0.3078, 0.6343, 0.9682], ["O", 0.7809, 0.0151, 0.7675], ["P", 0.8655, 0.7233, 0.6803], ["O", 0.6597, 0.8187, 0.6279], ["P", 0.7349, 0.4144, 0.903], ["Al", 0.1302, 0.9898, 0.6501], ["Al", 0.9673, 0.188, 0.7673], ["Al", 0.662, 0.2493, 0.7114], ["N", 0.848, 0.6556, 0.9605], ["O", 0.2469, 0.3622, 0.8204], ["O", 0.95, 0.8394, 0.9155], ["Al", 0.5694, 0.2703, 0.7782], ["P", 0.8006, 0.5765, 0.736], ["N", 0.8515, 0.181, 0.6276], ["P", 0.9169, 0.4488, 0.7763], ["P", 0.8297, 0.5259, 0.638], ["N", 0.682, 0.3815, 0.6265], ["N", 0.1722, 0.3539, 0.9625], ["O", 0.5091, 0.5033, 0.9627], ["O", 0.8991, 0.3102, 0.7628], ["O", 0.9024, 0.8582, 0.8067], ["O", 0.5935, 0.4113, 0.9196], ["N", 0.296, 0.3396, 0.7179], ["Al", 0.5016, 0.3305, 0.6415], ["Al", 0.7986, 0.95, 0.8018], ["O", 0.7923, 0.1769, 0.7146], ["O", 0.031, 0.4934, 0.9673], ["P", 0.1697, 0.4986, 0.954], ["Al", 0.169, 0.1781, 0.9484], ["Al", 0.2833, 0.0615, 0.7999], ["O", 0.0131, 0.0345, 0.964], ["O", 0.1647, 0.8783, 0.6269], ["Al", 0.4724, 0.151, 0.9507], ["O", 0.8488, 0.187, 0.9678], ["N", 0.2084, 0.8381, 0.8979], ["Al", 0.6792, 0.1153, 0.6507], ["O", 0.2039, 0.4029, 0.8789], ["N", 0.6574, 0.2944, 0.8776], ["P", 0.9934, 0.1801, 0.6412], ["N", 0.0078, 0.0403, 0.6294], ["O", 0.9932, 0.8255, 0.8535], ["N", 0.6859, 0.045, 0.9195], ["N", 0.3036, 0.6143, 0.6286], ["Al", 0.3916, 0.731, 0.7485], ["O", 0.3025, 0.6551, 0.7146], ["O", 0.8008, 0.352, 0.9232], ["O", 0.7073, 0.4279, 0.723], ["P", 0.3052, 0.4739, 0.6371], ["Al", 0.6721, 0.0431, 0.743], ["P", 0.9567, 0.2209, 0.7058], ["Al", 0.5427, 0.5584, 0.7703], ["Al", 0.2863, 0.2576, 0.753], ["O", 0.1629, 0.3098, 0.7702], ["Al", 0.2147, 0.7305, 0.7964], ["O", 0.4267, 0.5095, 0.9129], ["O", 0.1914, 0.8141, 0.9621], ["O", 0.442, 0.8163, 0.9259], ["P", 0.3418, 0.9853, 0.8872], ["P", 0.6539, 0.8234, 0.662], ["O", 0.3661, 0.9422, 0.706], ["Al", 0.0905, 0.1971, 0.8298], ["O", 0.1708, 0.1928, 0.9103], ["O", 0.7007, 0.9812, 0.6702], ["O", 0.9885, 0.1421, 0.7299], ["O", 0.6809, 0.6764, 0.9239], ["Al", 0.4313, 0.3913, 0.8197], ["O", 0.8817, 0.7043, 0.7152], ["O", 0.7155, 0.6241, 0.7552], ["N", 0.5078, 0.0051, 0.9647], ["Al", 0.4293, 0.826, 0.6974], ["O", 0.3154, 0.8292, 0.7639], ["P", 0.319, 0.2951, 0.6872]]}, "structure_after_r2scan": {"lattice_angstrom": [[9.228, 5.328, 0.0], [-9.228, 5.328, 0.0], [0.0, 0.0, 46.391]], "sites_fractional": [["Si", 0.9953, 0.5027, 0.5901], ["Si", 0.1666, 0.8417, 0.5927], ["Si", 0.9983, 0.0045, 0.5916], ["Si", 0.1606, 0.3292, 0.5885], ["Si", 0.3251, 0.6576, 0.5933], ["Si", 0.3351, 0.165, 0.5904], ["Si", 0.4899, 0.495, 0.5902], ["Si", 0.6624, 0.8297, 0.5921], ["Si", 0.503, 0.0019, 0.5925], ["Si", 0.6693, 0.3404, 0.5891], ["Si", 0.8329, 0.669, 0.5872], ["Si", 0.8327, 0.1685, 0.5907], ["C", 0.1646, 0.6704, 0.5794], ["C", 0.3357, 0.9999, 0.5775], ["C", 0.1667, 0.1653, 0.5768], ["C", 0.3277, 0.4975, 0.5759], ["C", 0.4957, 0.8297, 0.5794], ["C", 0.4992, 0.3336, 0.5766], ["C", 0.6614, 0.6645, 0.5777], ["C", 0.8289, 0.9984, 0.578], ["C", 0.6674, 0.1701, 0.5777], ["C", 0.8335, 0.5028, 0.5747], ["C", 0.9992, 0.8384, 0.5773], ["C", 0.9972, 0.3357, 0.5768], ["Si", 0.1668, 0.6679, 0.5375], ["Si", 0.334, 0.9996, 0.5369], ["Si", 0.167, 0.166, 0.5363], ["Si", 0.3324, 0.4996, 0.536], ["Si", 0.4987, 0.8322, 0.5376], ["Si", 0.4997, 0.3331, 0.5362], ["Si", 0.665, 0.6662, 0.5365], ["Si", 0.8322, 0.9991, 0.5369], ["Si", 0.6667, 0.1671, 0.5367], ["Si", 0.8335, 0.5, 0.5352], ["Si", 0.0006, 0.8353, 0.5366], ["Si", 0.9994, 0.3341, 0.5362], ["C", 0.1667, 0.5, 0.523], ["C", 0.3333, 0.8333, 0.523], ["C", 0.1667, 1.0, 0.523], ["C", 0.3333, 0.3333, 0.523], ["C", 0.5, 0.6667, 0.523], ["C", 0.5, 0.1667, 0.523], ["C", 0.6667, 0.5, 0.523], ["C", 0.8333, 0.8333, 0.523], ["C", 0.6667, 1.0, 0.523], ["C", 0.8333, 0.3333, 0.523], ["C", 0.0, 0.6667, 0.523], ["C", 0.0, 0.1667, 0.523], ["Si", 0.1667, 0.5, 0.4822], ["Si", 0.3333, 0.8333, 0.4822], ["Si", 0.1667, 1.0, 0.4822], ["Si", 0.3333, 0.3333, 0.4822], ["Si", 0.5, 0.6667, 0.4822], ["Si", 0.5, 0.1667, 0.4822], ["Si", 0.6667, 0.5, 0.4822], ["Si", 0.8333, 0.8333, 0.4822], ["Si", 0.6667, 1.0, 0.4822], ["Si", 0.8333, 0.3333, 0.4822], ["Si", 0.0, 0.6667, 0.4822], ["Si", 0.0, 0.1667, 0.4822], ["C", 0.1667, 0.6667, 0.4686], ["C", 0.3333, 0.0, 0.4686], ["C", 0.1667, 0.1667, 0.4686], ["C", 0.3333, 0.5, 0.4686], ["C", 0.5, 0.8333, 0.4686], ["C", 0.5, 0.3333, 0.4686], ["C", 0.6667, 0.6667, 0.4686], ["C", 0.8333, 0.0, 0.4686], ["C", 0.6667, 0.1667, 0.4686], ["C", 0.8333, 0.5, 0.4686], ["C", 0.0, 0.8333, 0.4686], ["C", 0.0, 0.3333, 0.4686], ["Si", 0.1667, 0.6667, 0.4279], ["Si", 0.3333, 0.0, 0.4279], ["Si", 0.1667, 0.1667, 0.4279], ["Si", 0.3333, 0.5, 0.4279], ["Si", 0.5, 0.8333, 0.4279], ["Si", 0.5, 0.3333, 0.4279], ["Si", 0.6667, 0.6667, 0.4279], ["Si", 0.8333, 0.0, 0.4279], ["Si", 0.6667, 0.1667, 0.4279], ["Si", 0.8333, 0.5, 0.4279], ["Si", 0.0, 0.8333, 0.4279], ["Si", 0.0, 0.3333, 0.4279], ["C", 1.0, 0.5, 0.4144], ["C", 0.1667, 0.8333, 0.4144], ["C", 0.0, 0.0, 0.4144], ["C", 0.1667, 0.3333, 0.4144], ["C", 0.3333, 0.6667, 0.4144], ["C", 0.3333, 0.1667, 0.4144], ["C", 0.5, 0.5, 0.4144], ["C", 0.6667, 0.8333, 0.4144], ["C", 0.5, 1.0, 0.4144], ["C", 0.6667, 0.3333, 0.4144], ["C", 0.8333, 0.6667, 0.4144], ["C", 0.8333, 0.1667, 0.4144], ["Si", 1.0, 0.5, 0.3736], ["Si", 0.1667, 0.8333, 0.3736], ["Si", 0.0, 0.0, 0.3736], ["Si", 0.1667, 0.3333, 0.3736], ["Si", 0.3333, 0.6667, 0.3736], ["Si", 0.3333, 0.1667, 0.3736], ["Si", 0.5, 0.5, 0.3736], ["Si", 0.6667, 0.8333, 0.3736], ["Si", 0.5, 1.0, 0.3736], ["Si", 0.6667, 0.3333, 0.3736], ["Si", 0.8333, 0.6667, 0.3736], ["Si", 0.8333, 0.1667, 0.3736], ["C", 0.1667, 0.6667, 0.36], ["C", 0.3333, 0.0, 0.36], ["C", 0.1667, 0.1667, 0.36], ["C", 0.3333, 0.5, 0.36], ["C", 0.5, 0.8333, 0.36], ["C", 0.5, 0.3333, 0.36], ["C", 0.6667, 0.6667, 0.36], ["C", 0.8333, 0.0, 0.36], ["C", 0.6667, 0.1667, 0.36], ["C", 0.8333, 0.5, 0.36], ["C", 0.0, 0.8333, 0.36], ["C", 0.0, 0.3333, 0.36], ["H", 0.1667, 0.6667, 0.337], ["H", 0.3333, 0.0, 0.337], ["H", 0.1667, 0.1667, 0.337], ["H", 0.3333, 0.5, 0.337], ["H", 0.5, 0.8333, 0.337], ["H", 0.5, 0.3333, 0.337], ["H", 0.6667, 0.6667, 0.337], ["H", 0.8333, 0.0, 0.337], ["H", 0.6667, 0.1667, 0.337], ["H", 0.8333, 0.5, 0.337], ["H", 0.0, 0.8333, 0.337], ["H", 0.0, 0.3333, 0.337], ["Si", 0.0019, 0.4972, 0.0025], ["Si", 0.1737, 0.8309, 0.9968], ["Si", 0.0013, 0.0029, 0.9983], ["Si", 0.1671, 0.3343, 0.0012], ["Si", 0.331, 0.6624, 0.0036], ["Si", 0.3305, 0.167, 0.9996], ["Si", 0.5041, 0.4992, 0.0002], ["Si", 0.6649, 0.8383, 0.9989], ["Si", 0.5032, 0.0001, 0.0015], ["Si", 0.662, 0.3258, 1.0], ["Si", 0.8395, 0.6662, 0.9967], ["Si", 0.8364, 0.1695, 0.0018], ["C", 0.1665, 0.6663, 0.0148], ["C", 0.3346, 0.0001, 0.0129], ["C", 0.1658, 0.1675, 0.0138], ["C", 0.3377, 0.4985, 0.0141], ["C", 0.4985, 0.8306, 0.0139], ["C", 0.4999, 0.334, 0.0138], ["C", 0.6705, 0.6702, 0.0106], ["C", 0.8329, 0.9984, 0.013], ["C", 0.6686, 0.1657, 0.0151], ["C", 0.8325, 0.4972, 0.012], ["C", 0.0048, 0.8342, 0.0106], ["C", 0.0028, 0.3336, 0.0156], ["Si", 0.1663, 0.6674, 0.0548], ["Si", 0.3329, 0.9998, 0.0537], ["Si", 0.1664, 0.1669, 0.0542], ["Si", 0.3342, 0.4988, 0.0548], ["Si", 0.5, 0.8331, 0.0547], ["Si", 0.4996, 0.3333, 0.0542], ["Si", 0.6679, 0.6678, 0.0533], ["Si", 0.8331, 0.999, 0.0539], ["Si", 0.6669, 0.1668, 0.0548], ["Si", 0.8329, 0.4993, 0.0537], ["Si", 0.0014, 0.8336, 0.0528], ["Si", 0.0005, 0.333, 0.0552], ["C", 0.1667, 0.5, 0.0677], ["C", 0.3333, 0.8333, 0.0677], ["C", 0.1667, 1.0, 0.0677], ["C", 0.3333, 0.3333, 0.0677], ["C", 0.5, 0.6667, 0.0677], ["C", 0.5, 0.1667, 0.0677], ["C", 0.6667, 0.5, 0.0677], ["C", 0.8333, 0.8333, 0.0677], ["C", 0.6667, 1.0, 0.0677], ["C", 0.8333, 0.3333, 0.0677], ["C", 0.0, 0.6667, 0.0677], ["C", 0.0, 0.1667, 0.0677], ["Si", 0.1667, 0.5, 0.1085], ["Si", 0.3333, 0.8333, 0.1085], ["Si", 0.1667, 1.0, 0.1085], ["Si", 0.3333, 0.3333, 0.1085], ["Si", 0.5, 0.6667, 0.1085], ["Si", 0.5, 0.1667, 0.1085], ["Si", 0.6667, 0.5, 0.1085], ["Si", 0.8333, 0.8333, 0.1085], ["Si", 0.6667, 1.0, 0.1085], ["Si", 0.8333, 0.3333, 0.1085], ["Si", 0.0, 0.6667, 0.1085], ["Si", 0.0, 0.1667, 0.1085], ["C", 0.1667, 0.6667, 0.1221], ["C", 0.3333, 0.0, 0.1221], ["C", 0.1667, 0.1667, 0.1221], ["C", 0.3333, 0.5, 0.1221], ["C", 0.5, 0.8333, 0.1221], ["C", 0.5, 0.3333, 0.1221], ["C", 0.6667, 0.6667, 0.1221], ["C", 0.8333, 0.0, 0.1221], ["C", 0.6667, 0.1667, 0.1221], ["C", 0.8333, 0.5, 0.1221], ["C", 0.0, 0.8333, 0.1221], ["C", 0.0, 0.3333, 0.1221], ["Si", 0.1667, 0.6667, 0.1628], ["Si", 0.3333, 0.0, 0.1628], ["Si", 0.1667, 0.1667, 0.1628], ["Si", 0.3333, 0.5, 0.1628], ["Si", 0.5, 0.8333, 0.1628], ["Si", 0.5, 0.3333, 0.1628], ["Si", 0.6667, 0.6667, 0.1628], ["Si", 0.8333, 0.0, 0.1628], ["Si", 0.6667, 0.1667, 0.1628], ["Si", 0.8333, 0.5, 0.1628], ["Si", 0.0, 0.8333, 0.1628], ["Si", 0.0, 0.3333, 0.1628], ["C", 1.0, 0.5, 0.1763], ["C", 0.1667, 0.8333, 0.1763], ["C", 0.0, 0.0, 0.1763], ["C", 0.1667, 0.3333, 0.1763], ["C", 0.3333, 0.6667, 0.1763], ["C", 0.3333, 0.1667, 0.1763], ["C", 0.5, 0.5, 0.1763], ["C", 0.6667, 0.8333, 0.1763], ["C", 0.5, 1.0, 0.1763], ["C", 0.6667, 0.3333, 0.1763], ["C", 0.8333, 0.6667, 0.1763], ["C", 0.8333, 0.1667, 0.1763], ["Si", 1.0, 0.5, 0.2171], ["Si", 0.1667, 0.8333, 0.2171], ["Si", 0.0, 0.0, 0.2171], ["Si", 0.1667, 0.3333, 0.2171], ["Si", 0.3333, 0.6667, 0.2171], ["Si", 0.3333, 0.1667, 0.2171], ["Si", 0.5, 0.5, 0.2171], ["Si", 0.6667, 0.8333, 0.2171], ["Si", 0.5, 1.0, 0.2171], ["Si", 0.6667, 0.3333, 0.2171], ["Si", 0.8333, 0.6667, 0.2171], ["Si", 0.8333, 0.1667, 0.2171], ["C", 0.1667, 0.6667, 0.2307], ["C", 0.3333, 0.0, 0.2307], ["C", 0.1667, 0.1667, 0.2307], ["C", 0.3333, 0.5, 0.2307], ["C", 0.5, 0.8333, 0.2307], ["C", 0.5, 0.3333, 0.2307], ["C", 0.6667, 0.6667, 0.2307], ["C", 0.8333, 0.0, 0.2307], ["C", 0.6667, 0.1667, 0.2307], ["C", 0.8333, 0.5, 0.2307], ["C", 0.0, 0.8333, 0.2307], ["C", 0.0, 0.3333, 0.2307], ["H", 0.1667, 0.6667, 0.2538], ["H", 0.3333, 0.0, 0.2538], ["H", 0.1667, 0.1667, 0.2538], ["H", 0.3333, 0.5, 0.2538], ["H", 0.5, 0.8333, 0.2538], ["H", 0.5, 0.3333, 0.2538], ["H", 0.6667, 0.6667, 0.2538], ["H", 0.8333, 0.0, 0.2538], ["H", 0.6667, 0.1667, 0.2538], ["H", 0.8333, 0.5, 0.2538], ["H", 0.0, 0.8333, 0.2538], ["H", 0.0, 0.3333, 0.2538], ["Al", 0.2578, 0.7585, 0.9322], ["O", 0.353, 0.169, 0.6256], ["Al", 0.8426, 0.2078, 0.9326], ["O", 0.6441, 0.8563, 0.9627], ["Al", 0.3948, 0.4897, 0.8749], ["O", 0.029, 0.1498, 0.8646], ["O", 0.9458, 0.1239, 0.8068], ["N", 0.7394, 0.7452, 0.6762], ["O", 0.4705, 0.9776, 0.8709], ["O", 0.0171, 0.847, 0.6751], ["O", 0.0489, 0.3737, 0.7114], ["Al", 0.0207, 0.7682, 0.8881], ["O", 0.4952, 0.7326, 0.6722], ["Al", 0.2357, 0.4699, 0.7918], ["N", 0.4644, 0.2112, 0.8152], ["O", 0.9597, 0.5037, 0.6258], ["N", 0.5746, 0.1331, 0.7481], ["P", 0.0457, 0.8759, 0.8232], ["P", 0.0983, 0.2488, 0.8909], ["O", 0.1779, 0.5611, 0.9242], ["N", 0.3236, 0.1676, 0.9629], ["P", 0.4978, 0.6836, 0.8231], ["N", 0.5415, 0.5707, 0.8087], ["O", 0.4795, 0.6534, 0.8563], ["P", 0.8435, 0.6909, 0.9292], ["O", 0.5513, 0.8515, 0.7306], ["Al", 0.6117, 0.1053, 0.8933], ["O", 0.445, 0.0823, 0.9139], ["N", 0.0791, 0.5208, 0.7911], ["O", 0.2213, 0.1345, 0.6759], ["O", 0.8405, 0.658, 0.6226], ["N", 0.4479, 0.4615, 0.6271], ["O", 0.7693, 0.3896, 0.7899], ["N", 0.2814, 0.0741, 0.7615], ["O", 0.1437, 0.0515, 0.8231], ["N", 0.3478, 0.6602, 0.81], ["N", 0.9874, 0.1763, 0.6751], ["O", 0.4565, 0.381, 0.8579], ["O", 0.3904, 0.561, 0.7607], ["Al", 0.2377, 0.4594, 0.7083], ["O", 0.9833, 0.26, 0.908], ["N", 0.1674, 0.8484, 0.8102], ["O", 0.5321, 0.0173, 0.6269], ["O", 0.3178, 0.0863, 0.8696], ["P", 0.5744, 0.9292, 0.9433], ["O", 0.4753, 0.3579, 0.769], ["N", 0.8433, 0.5603, 0.6704], ["N", 0.8529, 0.5856, 0.9016], ["O", 0.931, 0.5594, 0.753], ["P", 0.5524, 0.5201, 0.9308], ["O", 0.4758, 0.3347, 0.6781], ["O", 0.6318, 0.8404, 0.8183], ["Al", 0.4903, 0.2341, 0.8556], ["O", 0.2911, 0.4221, 0.6719], ["N", 0.1483, 0.3199, 0.6269], ["O", 0.6417, 0.2009, 0.6761], ["O", 0.6284, 0.295, 0.9662], ["Al", 0.3679, 0.9861, 0.7421], ["O", 0.3067, 0.6321, 0.968], ["O", 0.7836, 0.002, 0.7678], ["P", 0.8688, 0.7158, 0.6804], ["O", 0.6611, 0.8115, 0.628], ["P", 0.7384, 0.4096, 0.9031], ["Al", 0.1303, 0.9825, 0.6497], ["Al", 0.97, 0.1757, 0.7673], ["Al", 0.6665, 0.2364, 0.7119], ["N", 0.8471, 0.6537, 0.9606], ["O", 0.2523, 0.3513, 0.8203], ["O", 0.9518, 0.8354, 0.9153], ["Al", 0.5744, 0.2585, 0.7786], ["P", 0.8047, 0.5649, 0.736], ["N", 0.8508, 0.1729, 0.628], ["P", 0.9219, 0.4381, 0.7766], ["P", 0.8299, 0.5202, 0.6378], ["N", 0.6813, 0.3779, 0.6265], ["N", 0.1721, 0.3515, 0.9623], ["O", 0.5123, 0.5022, 0.9624], ["O", 0.9028, 0.2988, 0.7632], ["O", 0.9078, 0.8472, 0.8067], ["O", 0.5977, 0.4077, 0.9198], ["N", 0.3002, 0.3286, 0.718], ["Al", 0.5004, 0.3259, 0.6407], ["Al", 0.8029, 0.9374, 0.8018], ["O", 0.7942, 0.1615, 0.7153], ["O", 0.0317, 0.492, 0.9671], ["P", 0.1694, 0.4959, 0.9539], ["Al", 0.1695, 0.1755, 0.9487], ["Al", 0.2882, 0.0496, 0.8], ["O", 0.0133, 0.0323, 0.964], ["O", 0.1653, 0.8726, 0.6267], ["Al", 0.4729, 0.1481, 0.951], ["O", 0.8504, 0.1855, 0.9678], ["N", 0.2118, 0.8334, 0.8983], ["Al", 0.6784, 0.1051, 0.6506], ["O", 0.2064, 0.3968, 0.8782], ["N", 0.6608, 0.2898, 0.8778], ["P", 0.9933, 0.1725, 0.6413], ["N", 0.0093, 0.035, 0.6292], ["O", 0.9969, 0.8167, 0.8537], ["N", 0.6881, 0.04, 0.9198], ["N", 0.3023, 0.6077, 0.6288], ["Al", 0.3926, 0.7171, 0.7483], ["O", 0.3045, 0.6419, 0.7146], ["O", 0.8015, 0.3452, 0.9234], ["O", 0.7127, 0.4157, 0.7233], ["P", 0.3036, 0.4674, 0.6373], ["Al", 0.6736, 0.0277, 0.7433], ["P", 0.9584, 0.207, 0.7062], ["Al", 0.5447, 0.5461, 0.7702], ["Al", 0.2885, 0.2443, 0.7531], ["O", 0.1651, 0.2964, 0.7703], ["Al", 0.2206, 0.7195, 0.7971], ["O", 0.429, 0.502, 0.9125], ["O", 0.193, 0.8122, 0.9622], ["O", 0.4442, 0.8129, 0.9261], ["P", 0.3438, 0.9811, 0.8876], ["P", 0.655, 0.8138, 0.6619], ["O", 0.3713, 0.9295, 0.7067], ["Al", 0.0953, 0.1868, 0.8295], ["O", 0.1713, 0.1891, 0.9105], ["O", 0.6971, 0.9699, 0.6705], ["O", 0.9916, 0.1287, 0.7302], ["O", 0.6829, 0.6719, 0.9229], ["Al", 0.4359, 0.379, 0.819], ["O", 0.8846, 0.6939, 0.7154], ["O", 0.7174, 0.6093, 0.7552], ["N", 0.5099, 0.0031, 0.9646], ["Al", 0.433, 0.8131, 0.6974], ["O", 0.3205, 0.817, 0.7646], ["P", 0.3209, 0.285, 0.6871]]}, "definitions": "The barrier for holes is the channel's valence edge less the insulator's, and that for electrons is the insulator's conduction edge less the channel's. By our own rule, the glass's valence edge passes over one filled level for every 20 anions, which in oxides usually puts it 0.2 to 0.7 eV under the highest, and with nitrogen can put it further. Its conduction edge passes over up to as many empty levels that are spread over fewer than ten atoms.", "run_times": ["r²SCAN and HSE06 on the channel's crystal (8 atoms): 8 s on 16 vCPUs (Intel Xeon).", "melt, quench and vibrations of the glass with PET-MAD, 6 runs (119 atoms): 1,850 to 2,402 s each on 4 vCPUs (AMD EPYC).", "r²SCAN relaxation of the glass in the DFT code, with no result: 1,349 s on 16 vCPUs (Intel Xeon).", "r²SCAN relaxation of the glass in the DFT code, 5 runs (119 atoms): 199 to 255 s each on 16 vCPUs (AMD EPYC, Intel Xeon).", "levels of the glass in the DFT code, once with HSE06 and twice with dielectric-dependent PBE0, 5 runs (119 atoms): 127 to 495 s each on 16 vCPUs (AMD EPYC, Intel Xeon).", "melt and quench of the insulator on the channel with PET-MAD, 10 runs (298 atoms): 1,329 to 3,364 s each on 16 vCPUs (AMD EPYC).", "r²SCAN relaxation of the stack in the DFT code, 10 runs (394 atoms): 224 to 762 s each on 16 vCPUs (AMD EPYC, Intel Xeon)."]}